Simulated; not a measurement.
{"formula": "FeNi9Ge2", "space_group": "P4/mmm", "property": "electric field gradients and quadrupole couplings", "method": {"name": "r²SCAN", "program": "our DFT code", "known_error": "In our tests on 74 crystals, none a known magnet or with a U, 83 quadrupole couplings lay typically 10% from the measured ones, but small ones can be far off, and in four salts with nearly degenerate d orbitals Fe's Mössbauer splittings were mostly 1.6 to 3 times too large."}, "notes": ["The gradients are for atoms at rest. Vzz is the tensor's principal value of largest size. A coupling is the size of eQVzz/h, for the isotope's tabulated quadrupole moment Q (Stone, IAEA, INDC(NDS)-0833, 2021). A site's number counts its element's sites in the structure's order.", "The gradient at Ni1, Ni2, Ni3 and Ni4 is less sure than the known error says. In our repeats of gradients over 0.3 × 10²¹ V/m² that passed our other checks, our DFT code's and VASP's sizes differed by over a quarter at 17 of 48 sites of Ni and 12 of 44 of Ir, against 4% of all others.", "The gradients are those of the magnetic state, whose order, uneven filling of the orbitals or slight distortion can give a site a gradient or an asymmetry that the structure's symmetry forbids. Where it makes a site's atoms differ, the largest is given. An NQR line leaves out the hyperfine field of that order, which would split it.", "The remaining notes are on the crystal's structure and ground state.", "r²SCAN puts the magnetic metals Cr, Fe and Co too low in energy beside many of their compounds, so one that has been made can seem unstable, most of all where that element is among its competing phases.", "r²SCAN can give a metal moments that are too large, or that the real one lacks, and can choose the wrong order."], "caution": "Some of these results are doubtful; see the notes after them.", "structure": {"cell": {"a": 3.536, "c": 10.551}, "sites": [["Fe", "1a", 0, 0, 0], ["Ni", "1c", 0.5, 0.5, 0], ["Ni", "2e", 0, 0.5, 0.5], ["Ni", "2h", 0.5, 0.5, 0.3334], ["Ni", "4i", 0, 0.5, 0.1639], ["Ge", "2g", 0, 0, 0.3328]], "relaxed_in": "r²SCAN", "starting_structure": "a calculated one from the Alexandria database"}, "values": {"sites": {"Fe": {"Vzz_1e21_V_per_m2": 1.19, "asymmetry": 0.0}, "Ni1": {"Vzz_1e21_V_per_m2": 0.82, "asymmetry": 0.0, "isotope": "61Ni", "quadrupole_coupling_size_MHz": 3.21, "highest_NQR_line_MHz": 1.6}, "Ni2": {"Vzz_1e21_V_per_m2": -4.92, "asymmetry": 0.17, "isotope": "61Ni", "quadrupole_coupling_size_MHz": 19.3, "highest_NQR_line_MHz": 9.68}, "Ni3": {"Vzz_1e21_V_per_m2": -4.26, "asymmetry": 0.0, "isotope": "61Ni", "quadrupole_coupling_size_MHz": 16.7, "highest_NQR_line_MHz": 8.34}, "Ni4": {"Vzz_1e21_V_per_m2": -1.61, "asymmetry": 0.35, "isotope": "61Ni", "quadrupole_coupling_size_MHz": 6.32, "highest_NQR_line_MHz": 3.22}, "Ge": {"Vzz_1e21_V_per_m2": 0.64, "asymmetry": 0.0, "Vzz_axis": "along c", "isotope": "73Ge", "quadrupole_coupling_size_MHz": 3.04, "highest_NQR_line_MHz": 0.507}}}, "ground_state": {"method": "r²SCAN", "program": "our DFT code", "energy_above_hull_meV_per_atom": 12, "magnetic_order": "ferromagnetic", "kind_of_order_is_decided_in_this_method": false}, "notes_on_the_results": {"notes": ["By Löwdin's projections, Ge's p orbital along the axis of Vzz holds 1.06 electrons, and the two across it 1.06 each on average. These counts move charge from anions to cations, so they compare only between sites with like neighbours, and to about 0.03 electron. In our tests an imbalance of under 0.2 electron followed the gradient poorly.", "At Fe, Ni1, Ni2, Ni3 and Ni4, a coarser mesh of k-points may change the gradient by up to a quarter, or by 0.04 × 10²¹ V/m² where it is small.", "The remaining notes are on the crystal's structure and ground state.", "The magnetic order is undecided, since the lowest states are too close to rank with confidence."]}, "run_times": {"this_property": ["Our DFT code, r²SCAN single point with electric field gradients, 2 runs (12 atoms, spin-polarised): 45 s (726 k-points) and 73 s (1,352 k-points) on 16 vCPUs (AMD EPYC).", "Our DFT code, r²SCAN single point (12 atoms, 784 k-points, spin-polarised): 61 s on 16 vCPUs (AMD EPYC).", "Together these used 48 vCPU-minutes."]}}